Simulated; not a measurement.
{"title": "HF breaking the last Ge–Ge back bond of (*Ge)GeCl₃, on Ge(100)-(2×1), with one Cl on each dimer atom (after 2 Cl₂)", "sort": "cleavage of the last back bond", "process": "chemical etching, by neutral molecules or atoms in a vacuum, with no ions, light or solvent", "equation": "(*Ge)GeCl₃ + HF(g) → *GeH + GeCl₃F(g)", "notation": "A star marks an atom that is bound to the rest of the solid, a dot a dangling bond, and (g) one molecule or atom in the gas.", "surface": "Ge(100)-(2×1), with one Cl on each dimer atom. The surface had already been through (*Ge)₂(*GeCl)GeCl + Cl₂(g) → (*Ge)₂GeCl₂ + *GeCl₂. Then came (*Ge)₂GeCl₂ + Cl₂(g) → (*Ge)GeCl₃ + *GeCl. Each earlier step gave the lowest such product that a search found, whatever its barrier.", "molecules": ["HF, hydrogen fluoride"], "series": [{"series": "A molecule breaks one of a surface atom's bonds (the proton's relay: none; the surface: Ge(100)-(2×1), with one Cl on each dimer atom; the site: 1; the bond: to *Ge (a back bond); the atom's end groups: Cl₃; the atom's bonds to the solid: 1; the earlier steps: 2 × Cl₂)", "what_changes": "the etchant", "here": "HF"}, {"series": "A molecule breaks one of a surface atom's bonds (the etchant: HF; the proton's relay: none; the atom's end groups: Cl₃; the atom's bonds to the solid: 1; the earlier steps: 2 × Cl₂; the kind of bond: one to the solid)", "what_changes": "the surface and its site", "here": "Ge(100)-(2×1), with one Cl on each dimer atom; site 1; (*Ge)GeCl₃; bond to *Ge (a back bond)"}, {"series": "A molecule breaks one of a surface atom's bonds (the etchant: HF; the proton's relay: none; the surface: Ge(100)-(2×1), with one Cl on each dimer atom; the site: 1; the atom's end groups at first: Cl; the kind of bond: one to the solid; the earlier steps' gas: Cl₂)", "what_changes": "the number of earlier steps on that atom", "here": "2, (*Ge)GeCl₃, bond to *Ge (a back bond)"}], "method": {"slab": "The slab was cut from the bulk crystal, with 7 atomic layers and an H-capped back. The lowest 2 layers and their H are held. For this record DFT relaxed all but the 32 held atoms of the slab's 84 (Ge₅₆H₁₆Cl₁₂), in a periodic cell of 11.31 by 11.31 Å at 90° (1.28 nm²) that is 27.5 Å high. The cell's sides and the held atoms' places were set beforehand, with our DFT code, another plane-wave PAW code.", "dft": "Plane-wave PAW DFT in VASP 6.6.1, with a cutoff of 500 eV, a 2×2 mesh of k-points shifted from Γ by 0.5 and 0.5 of a step, Gaussian smearing of 0.01 eV and a dipole correction. Each gas is one molecule in a box, at the same cutoff. The PAW datasets are VASP's Cl_h, F_GW_new, Ge_GW, Ge_d and H_GW, whose projectors are applied in real space on slabs. Of an element's two, the one with the d shell as valence is for its atoms in the bonds that the search named, those that leave, those bound to N, O or F before the step, and a gas's. Structures were converged on r²SCAN+rVV10's own forces, to 0.03 eV/Å unless a doubt says otherwise, by our optimiser, in which a learned potential only chooses the next point. Each energy is then a single point from a fresh start, with its total moment held at a whole number. Where a closed shell on a slab had orbitals that polarise easily, or a narrow gap, a start with opposed moments was tried too, and a triplet if that won, if the gap was narrow or, in r²SCAN+rVV10, if one atom had filled and empty levels close together. A molecule with a small gap was tried at other total moments. Other methods began from r²SCAN+rVV10's moments, and on a slab kept an open shell's total. The lowest state is given, and that search can miss a lower one. The values in HSE06-D3(BJ), rev-vdW-DF2 and RPBE are such single points on r²SCAN+rVV10's structures, and not those methods' own minima or saddles. RPBE has no dispersion term, so can put a state that dispersion binds, as it does a large adsorbed molecule, far too high. Short launches in RPBE start each run, seed its spins, and print the charges of r²SCAN+rVV10's orbitals, which they then hold still. Their energies and forces, of which VASP can warn, aren't used. HSE06's exact exchange is on VASP's coarser grid (PRECFOCK = Fast), which by an estimate puts about 1% of such cases off by 0.02 to 0.05 eV, or over 10% of a small value.", "search": "Paths were searched with the potential PET-MAD (PET-MAD-S 1.6, learned from r²SCAN without spin), with D3(BJ) added. From 1 choice of reacting atoms it relaxed 240 poses with the bonds half made, tried to climb from 7 of them to saddles, and drove the bonds from 78 other starts, and found 0 paths. One of the lowest paths was then tried in DFT. A path, or another reaction altogether, may exist. Beside those counts, a second search from 27 new starts, with another learned potential, offered DFT one further path. The lowest product was also sought by a second search, from new starts.", "zero_point_terms": "They are harmonic, from the vibrations of 10 atoms at and around the reacting bonds, with all the others held. DFT's are from central differences of 0.03 Å, which soften the turning of an X–H, so that a free H₂'s or HF's reads up to about 200i cm⁻¹. "}, "known_errors": ["Where 17 saddles from the same search were set against experiments, mostly for small molecules on silicon and metals, r²SCAN+rVV10's energy from the gas was off by 0.38 eV on average (70% of their mean size), and too low in 16. Against seven measured activation energies of eliminations from silanes, halodisilanes and germanes in the gas, r²SCAN+rVV10 with zero-point terms was off by 0.18 eV on average (8%), and missed our mark on the changes between like reactions (0.28 eV off, or about 100% of their mean size). On those molecules ωB97M-V (7%) and CCSD(T) (5%) met our marks. The highest step of one atom's removal didn't predict the measured activation energies of eight whole etches of Si and SiO₂, and missed our mark. Three of those, all by halogens or their atoms, had a stage for which no path to a stable product was found, and the other five were off by 0.8 eV on average (about 80%). These checks, and any counts of repeated searches, are from calculations in our DFT code, another code. The quickest 26 of 28 steps that were searched afresh in both codes had the same sort of outcome, though in one a search found only a part of the path. Their r²SCAN+rVV10 barriers and other energies differed by a mean 0.018 eV (under 2%), and by at most 0.05 eV but for two reaction energies (0.13 and 0.28 eV), whose searches probably found different products. The other 2 weren't compared.", "In a random 44 steps with a whole barrier, a harder search from another seed moved that by a mean 0.04 eV (3%), and lowered no highest saddle by over 0.05 eV, but in two it found only a barrier 0.3 or 0.5 eV (5 or 48%) higher. Of eight with a partial or stray path, it lowered one by 1.05 eV (75% of those barriers' mean). Of 11 with no barrier, it gave a saddle in one. ", "Energies are electronic ones, extrapolated to no smearing, with no zero-point, thermal or entropy terms and no spin–orbit coupling. They hold for this slab and coverage, and the slab's size wasn't varied for this case.", "A surface that earlier steps prepared may not be in its lowest form. ", "The earlier steps leave the group in a pit, where its neighbours' new atoms can press on it, and its leaving relieves that strain. "], "doubts": ["Some of these results are doubtful; see the notes after them."], "reacting_bonds": {"mechanism_searched": "The reacting Ge atom gains F, and the Ge atom from which it parts gains H.", "where_the_product's_search_began": "directly", "bonds_to_form": ["Ge49–F85", "Ge42–H86"], "bonds_to_break": ["F85–H86", "Ge49–Ge42"]}, "outcome": "No path for this step was found, so the barrier is unknown. The search ended thus: “It reacted in another way first.” The product is the lowest that a separate search with the potential found, relaxed by DFT.", "values": [{"quantity": "barrier", "definition": "No path was found.", "eV": null}, {"quantity": "adsorption energy", "definition": "The energy of the adsorbed complex less that of the reactants apart. It's negative where the gas binds, before it reacts. Only places near the reacting sites were searched.", "eV": {"r²SCAN+rVV10": -0.42, "HSE06-D3(BJ)": -0.27, "rev-vdW-DF2": -0.35, "RPBE": 0.08}, "agreement": "The slab's 3 methods with dispersion agree on the sign, and span 0.15 eV, or 36% of r²SCAN+rVV10's value. RPBE, without dispersion, has the opposite sign to r²SCAN+rVV10.", "zero_point_term_to_add_eV": {"r²SCAN+rVV10": 0.05}}, {"quantity": "reaction energy", "definition": "The energy of the products apart less that of the reactants apart. It's negative where the step releases energy.", "eV": {"r²SCAN+rVV10": -1.34, "HSE06-D3(BJ)": -1.14, "rev-vdW-DF2": -1.02, "RPBE": -2.7}, "agreement": "The slab's 3 methods with dispersion agree on the sign, and span 0.32 eV, or 24% of r²SCAN+rVV10's value. RPBE, without dispersion, has the same sign as r²SCAN+rVV10.", "zero_point_term_to_add_eV": {"r²SCAN+rVV10": 0.0}}], "states": {"about": "All of these are r²SCAN+rVV10's, unless a key names another method. An atom's number is its place in the cell, and a bonded neighbour is any atom within about 1.3 times the sum of the covalent radii, which at a saddle can be a mere contact. Energies count from the surface before the step, with any arriving gas far away. Stiff vibrations are the harmonic ones above 1300 cm⁻¹, of the atoms around the reacting bonds alone. A slab's gap and edges are those of the whole thin slab at its k-points, surface states and underside included, so they aren't the material's own. Those points omit Γ, so they can overstate even the slab's gap, and serve only to compare states. Where a molecule has no bound empty level, its LUMO is a state of its box. The dipole is the whole cell's, and is positive where its positive end is on top. Bader's charges are left out where their basins were doubtful, and on a slab with covalent bonds between like atoms, where their signs can mislead. Hirshfeld's are on another scale, and are usually several times smaller. ", "in_order": [{"state": "the surface before the step", "is": "a minimum", "lengths_Å": {"Ge49–Ge42": 2.57}, "bonded_neighbours_Å": {"Ge42": "Ge50 2.49, Ge37 2.52, Ge34 2.55, Ge49 2.57", "Ge49": "Cl83 2.16, Cl81 2.19, Cl73 2.19, Ge42 2.57"}, "hirshfeld_charges_e": {"Ge42": 0.03, "Ge49": 0.26}, "gap_eV": {"r²SCAN+rVV10": 1.31, "HSE06-D3(BJ)": 1.69}, "band_edges_from_the_vacuum_eV": {"r²SCAN+rVV10": {"highest_filled": -6.62, "lowest_empty": -5.31}, "HSE06-D3(BJ)": {"highest_filled": -6.86, "lowest_empty": -5.17}}, "dipole_e_Å": -1.27}, {"state": "the arriving gas", "is": "a molecule of HF", "lengths_Å": {"F85–H86": 0.92}, "stiff_vibrations_per_cm": [4055], "bonded_neighbours_Å": {"F85": "H86 0.92", "H86": "F85 0.92"}, "hirshfeld_charges_e": {"F85": -0.22, "H86": 0.22}, "homo_lumo_gap_eV": {"r²SCAN+rVV10": 9.72, "HSE06-D3(BJ)": 10.73}}, {"state": "the adsorbed complex", "is": "a minimum off the path, the lowest that was found with the gas whole, which may lie at another site", "energy_eV": -0.42, "lengths_Å": {"F85–H86": 0.96, "H86–Cl73": 1.93, "F85–Ge51": 2.88}, "stiff_vibrations_per_cm": [3156], "bonded_neighbours_Å": {"Ge51": "Cl75 2.16, Ge43 2.45, Ge44 2.46, Ge56 2.49", "Cl73": "Ge49 2.22", "F85": "H86 0.96", "H86": "F85 0.96"}, "hirshfeld_charges_e": {"Ge51": 0.12, "Cl73": -0.08, "F85": -0.17, "H86": 0.1}, "gap_eV": {"r²SCAN+rVV10": 1.14, "HSE06-D3(BJ)": 1.53}, "dipole_e_Å": -1.23}, {"state": "the surface after the step", "is": "a minimum", "lengths_Å": {"Ge42–H86": 1.52}, "stiff_vibrations_per_cm": [2175], "bonded_neighbours_Å": {"Ge42": "H86 1.52, Ge37 2.42, Ge50 2.43, Ge34 2.44", "H86": "Ge42 1.52"}, "hirshfeld_charges_e": {"Ge42": 0.03, "H86": -0.07}, "gap_eV": {"r²SCAN+rVV10": 1.44, "HSE06-D3(BJ)": 1.82}, "band_edges_from_the_vacuum_eV": {"r²SCAN+rVV10": {"highest_filled": -6.46, "lowest_empty": -5.02}, "HSE06-D3(BJ)": {"highest_filled": -6.73, "lowest_empty": -4.91}}, "dipole_e_Å": -1.15}, {"state": "the leaving gas", "is": "a molecule of GeCl₃F", "lengths_Å": {"Ge49–F85": 1.71}, "bonded_neighbours_Å": {"Ge49": "F85 1.71, Cl81 2.10, Cl83 2.10, Cl73 2.10", "F85": "Ge49 1.71"}, "hirshfeld_charges_e": {"Ge49": 0.49, "F85": -0.22}, "homo_lumo_gap_eV": {"r²SCAN+rVV10": 5.6, "HSE06-D3(BJ)": 6.67}}]}, "structures": {"about": "Positions in Å of the reacting groups and the atoms that hold them, with the vacuum along +z. The minima and saddles are r²SCAN+rVV10's. The slab is periodic in its plane, so two bonded atoms may be printed a cell apart.", "the surface before the step": "Ge34 5.71 8.42 12.87; Ge37 8.43 5.68 12.67; Ge42 7.23 7.07 14.40; Ge49 6.54 6.54 16.81; Ge50 9.29 8.07 15.36; Cl73 6.14 8.67 17.06; Cl81 8.45 6.00 17.72; Cl83 5.21 5.77 18.33", "the surface after the step": "Ge34 5.69 8.47 12.67; Ge37 8.51 5.65 12.45; Ge42 7.19 7.02 13.95; Ge50 9.00 7.93 15.28; H86 6.39 6.06 14.82"}, "notes_on_the_results": {"doubts": ["The layer is crowded, with a Cl of the reacting atom 3.15 Å from another atom's, and the energies include that strain or its relief."]}, "run_times": ["search for the lowest product with the learned potential PET-MAD and D3(BJ), 3 runs (82 to 86 atoms): 114 to 260 s each on 16 vCPUs (AMD EPYC, Intel Xeon).", "r²SCAN+rVV10 relaxation in VASP, with the learned potential PET-MAD choosing the steps, 2 runs (80 to 82 atoms): 641 to 1,161 s each on 16 vCPUs (AMD EPYC).", "r²SCAN+rVV10 single point in VASP, after a rough start in RPBE, 14 runs (80 to 86 atoms): 243 to 1,147 s each on 32 vCPUs (AMD EPYC, Intel Xeon).", "r²SCAN+rVV10 relaxation of a molecule in VASP, with the learned potential PET-MAD choosing the steps, 4 runs (2 to 5 atoms): 92 to 176 s each on 8 vCPUs (AMD EPYC, Intel Xeon).", "r²SCAN+rVV10 single point of a molecule in VASP, after a rough start in RPBE, 4 runs (2 to 5 atoms): 94 to 130 s each on 8 vCPUs (AMD EPYC).", "r²SCAN+rVV10 relaxation in VASP, with the learned potential PET-MAD choosing the steps, 12 runs (81 to 86 atoms): 376 to 1,254 s each on 32 vCPUs (AMD EPYC, Intel Xeon).", "relaxations with the learned potential PET-MAD and D3(BJ) (84 atoms): 269 s on 8 vCPUs (AMD EPYC).", "search for the step's paths with the learned potential PET-MAD and D3(BJ), 2 runs (86 atoms): 3,854 to 8,470 s each on 16 vCPUs (AMD EPYC, Intel Xeon).", "starts for a second search with the learned potential PET-MAD and D3(BJ), 2 runs (86 atoms): 140 to 307 s each on 8 vCPUs (AMD EPYC, Intel Xeon).", "searches for saddles and their ends with a learned potential, and not DFT, 2 runs (86 atoms): 173 to 209 s each on one shared H100.", "single points on a second search's paths with the learned potential PET-MAD and D3(BJ), 2 runs (86 atoms): 46 to 61 s each on 4 vCPUs (AMD EPYC, Intel Xeon).", "r²SCAN+rVV10 search for saddles and their ends in VASP, with the learned potential PET-MAD choosing the steps, 2 runs (86 atoms): 20,236 to 26,499 s each on 32 vCPUs (AMD EPYC).", "first guesses at the step's saddles with the learned potential PET-MAD and D3(BJ) (86 atoms): 190 s on 16 vCPUs (Intel Xeon).", "relaxations with a learned potential, and not DFT (81 atoms): 22 s on one shared H100.", "checks of the proposed structures with the learned potential PET-MAD and D3(BJ) (86 atoms): 43 s on 8 vCPUs (Intel Xeon).", "rev-vdW-DF2 single point of a molecule in VASP, after a rough start in RPBE, 2 runs (2 to 5 atoms): 34 to 55 s each on 8 vCPUs (AMD EPYC).", "RPBE single point of a molecule in VASP, after a rough start in RPBE, 2 runs (2 to 5 atoms): 20 to 33 s each on 8 vCPUs (AMD EPYC).", "HSE06-D3(BJ) single point of a molecule in VASP, after a rough start in RPBE, 2 runs (2 to 5 atoms): 30 to 43 s each on 8 vCPUs (AMD EPYC).", "rev-vdW-DF2 single point in VASP, after a rough start in RPBE, 4 runs (81 to 86 atoms): 247 to 972 s each on 16 vCPUs (AMD EPYC, Intel Xeon).", "RPBE single point in VASP, after a rough start in RPBE, 4 runs (81 to 86 atoms): 197 to 739 s each on 16 vCPUs (AMD EPYC, Intel Xeon).", "HSE06-D3(BJ) single point in VASP, after a rough start in RPBE, 4 runs (81 to 86 atoms): 862 to 6,476 s each on 32 vCPUs (AMD EPYC).", "r²SCAN+rVV10 force constants by finite differences in VASP, 4 runs (81 to 86 atoms): 2,224 to 19,568 s each on 32 vCPUs (AMD EPYC).", "r²SCAN+rVV10 force constants by finite differences in VASP, 2 runs (2 to 5 atoms): 263 to 1,165 s each on 8 vCPUs (AMD EPYC)."]}